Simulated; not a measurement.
{"formula": "LiCaUF8", "space_group": "I-4", "property": "refractive index and optical absorption", "method": {"name": "r²SCAN+U by independent particles, moved to HSE06's gap, without excitons, local fields, phonons or spin–orbit coupling", "program": "dft", "known_error": "We have no test on magnets, and in our tests on 54 other crystals with direct gaps over 1.2 eV, it missed the refractive index measured below the gap by 3% on average."}, "notes": ["Spin–orbit coupling, which is left out, splits a partly filled f shell, and may change the gap and this spectrum markedly.", "The onsets share the error of HSE06's gap. We have no test on such magnets, and in our tests on four magnetic dioxides of actinides HSE06 missed the measured gap by 0.3 eV on average.", "Coordinates of k are in the reciprocal axes of the conventional cell.", "The remaining notes are on the crystal's structure and ground state.", "The ground state's moments on uranium are the spins alone, without the orbital moments that spin–orbit coupling brings. The real moments on uranium, and their order, may be quite different, or they may vanish.", "In our tests on UO₂, CeO₂ and CeF₃, the gap in r²SCAN+U was about 1 to 3 eV too narrow (against the measured gaps in Chen and Kaltsoyannis, J. Phys. Chem. C 126, 11426, 2022; Lukens et al., Chemical Science, 2023; and Itoh et al., Journal of Luminescence, 2009).", "With spin–orbit coupling a gap in r²SCAN+U is usually too narrow, so it needn't be nearer the real one than the gap without.", "r²SCAN+U can choose the wrong magnetic order, or give one to a crystal that really has none."], "caution": "Some of these results are doubtful; see the notes after them.", "values": {"refractive_index_at_long_wavelengths": 1.56, "electronic_permittivity": 2.43, "refractive_index_at_589_nm": 1.58, "refractive_index_at_589_nm_by_polarisation": {"across c": 1.56, "along c": 1.61}, "birefringence_at_long_wavelengths": 0.044, "birefringence_at_589_nm": 0.048, "abbe_number": 43, "onset_of_direct_absorption_at_1_per_μm_eV": 3.58, "onset_above_band_gap_eV": 0.1, "onset_of_direct_absorption_at_10_per_μm_eV": 5.55, "direct_absorption_at_589_nm_per_μm": 0, "efficiency_of_an_ideal_solar_cell_0.5_μm_thick_by_direct_absorption_percent": 0.2}, "structure": {"cell": {"a": 5.246, "c": 10.842}, "sites": [["Li", "2a", 0, 0, 0], ["Ca", "2c", 0, 0.5, 0.25], ["U", "2b", 0, 0, 0.5], ["F", "8g", 0.1654, 0.2027, 0.6556], ["F", "8g", 0.1743, 0.722, 0.0738]], "relaxed_in": "r²SCAN+U (U = 1 eV on uranium)", "starting_structure": "a calculated one from the Materials Project"}, "ground_state": {"method": "r²SCAN+U", "program": "dft", "energy_above_hull_meV_per_atom": 56, "magnetic_order": "ferromagnetic", "kind_of_order_is_decided_in_this_method": false}, "notes_on_the_results": {"notes": ["Every transition is moved up by 1.71 eV, which makes the least direct gap 3.48 eV, as in HSE06. That is also its band gap.", "The transition across r²SCAN+U's least direct gap, at the zone-boundary point k = (0.5, 0.5, 0), is forbidden or nearly so: its Kane energy 2|p|²/m is under 0.01 eV. No transition at that point up to 3.0 eV higher has a mean Kane energy of 1 eV.", "Some polarisation reaches 1 per μm at 3.57 eV, but from 4.25 to 5.42 eV none does, and only at 5.49 eV do they all. By axis, it is first reached at 3.57 eV across c and 5.49 eV along c. In between, the strongest absorption falls back to 0.00 per μm, at 3.82 eV.", "Up to 10 eV, the mean ε₂, smoothed, has 5 peaks, of which the lowest in energy and the most prominent are 0.74 at 5.7 eV, 2.0 at 6.7 eV, 1.2 at 8.0 eV and 1.5 at 8.6 eV.", "In a magnet one shift for all transitions is crude, and those within an ion's own shell, which colour many such crystals, are missing. With uranium, spin–orbit coupling could lower the edge by anything from almost nothing to about 1.2 eV, depending on which states form it. If p, d or f levels of uranium form a band edge, spin–orbit coupling mixes them, which can brighten a weak or forbidden transition, though not one that parity forbids, and can shrink the spread between polarisations. r²SCAN+U misplaces the f levels of uranium, so the transitions from or to them are unreliable.", "A weaker band lies below the main absorption, and the onset at 1 per μm may be either's.", "The remaining notes are on the crystal's structure and ground state.", "The magnetic order is undecided, since the lowest states are too close to rank with confidence."]}, "run_times": {"this_property": ["HSE06 single point, 2 runs (11 atoms, 4×4×4 k-mesh, spin-polarised): 44 to 56 s each on 16 vCPUs.", "PBEsol+U single point, 2 runs (11 atoms, 16 k-points, spin-polarised): 4 to 5 s each on 4 vCPUs (Intel Xeon).", "PBEsol+U search for the lowest filling of the orbitals (11 atoms, 16 k-points, spin-polarised, light settings): 12 s on 4 vCPUs (Intel Xeon).", "r²SCAN+U single point with independent-particle optics, 2 runs (11 atoms, 256 k-points, spin-polarised): 76 s (1 k-point for the optics, 34 empty bands) and 8.5 min (50 empty bands) on 4 vCPUs (AMD EPYC).", "Together these used 67 vCPU-minutes."]}}